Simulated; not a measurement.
{"property": "XPS core-level shifts at a defect", "host": "β-Si₃N₄", "formula": "Si3N4", "space_group": "P6_3/m", "defect": "O on a site of N next to a vacancy of Si", "symbol": "O_N–v_Si(-3)", "charge": -3, "series": ["Core-level shifts of O in β-Si₃N₄", "Core-level shifts of the host's atoms around a guest on a site of N next to a vacancy of Si in β-Si₃N₄"], "method": "Every value is calculated by DFT, and not measured, in the plane-wave PAW program VASP 6.6.1. The cell has 168 sites, on a lattice from r²SCAN in our DFT code, with one mean-value k-point, a cutoff of 410 eV and the PAW files N, O and Si_GW. The start is the lowest state of this charge in an earlier search of many sites, shapes and spins, in r²SCAN and HSE06. Its relaxation is in the meta-GGA r²SCAN, as a closed shell. That state's bonds, charges and core levels are used to choose at most three atoms, within 5.5 Å of the defect. On that structure, r²SCAN, the screened hybrid HSE06 and the GGA PBEsol give each one's binding energy as the difference of two total energies (ΔSCF), without and with a whole core hole. Its electron leaves the cell, the valence electrons relax, and the atoms and the other core electrons are held. The hole has no spin, and there is no spin–orbit coupling. Such an energy holds a constant of the PAW file, so only its shift is given, from a reference in the same supercell. Our own code aligns each cell with the perfect one by its far atoms' core levels, and takes out the potential of a charged defect's images, as Kumagai and Oba's point charges (Phys. Rev. B 89, 195205) in the crystal's calculated static permittivity. Bader charges are from critic2, with the smooth valence density summed in the whole density's basins, so they can differ from all-electron ones. The warm-ups start from neutral atoms' density, which in a charged cell draws a harmless warning from VASP's mixer (BRMIX).", "definitions": "A positive shift is to a higher binding energy. It's that between two peaks of one sample, with one Fermi level, in the limit of few defects. A defect that moves the Fermi level also moves all the peaks together, which isn't counted. A charged defect's own potential is counted, with no screening by free carriers or by a nearby defect of the other sign. The initial-state part is from the Kohn–Sham core level in the ground state, and the screening part is the rest, which is negative where the electrons screen the hole better than at the reference. The final state is the one that an SCF with a closed shell reached, and there are no satellites, widths or intensities. Few atoms lie beside a dilute defect, so a shift doesn't show that its peak could be seen. A small v is a vacancy.", "lab_check": "This method missed its lab check, whose mark was a mean miss of 25%. On 36 shifts of a host's atom with one or two known bonds changed, r²SCAN's mean miss was 0.63 eV, or 56% of the measured shifts' mean size (59% in HSE06 and 52% in PBEsol). Of the 34 that were measured at 0.3 eV or more, it gave 33 the right sign and 1 almost no shift, but it gave the smaller shift of Si–H in silicon the wrong sign. All are lines of O, C, Si, Ge or As, so no metal's line was checked, and none was measured at a lone defect in a bulk crystal. They are of the same bond at a surface, at an interface or in a film, where its strain, screening and charge differ. Our shift was too large in 13 of the 14 where our defect was charged (mostly O–H), and too small in 15 of the 22 where it was neutral. On 6 shifts between two forms of a guest, mostly in heavily doped or implanted samples, r²SCAN's mean miss was 2.55 eV (89%), with every sign right. Most of that miss is from two shifts in SiO₂ between forms of opposite charge, which it made about 2.5 times too large.", "known_error": "In our tests in r²SCAN, a cell about twice as large moved 35 shifts at 16 charged defects by a mean 0.02 eV (1.5% of their mean size) and at most 0.08, and 12 shifts at 6 neutral ones by a mean 0.04 eV (6%) and at most 0.15, at a deep defect in silicon. A cutoff of 600 eV with harder PAW files for the light elements moved 20 shifts by a mean 0.01 eV (0.7%). Like atoms' core levels in the perfect cells differ by up to 0.04 eV, and mostly by under 0.01, so a shift of under 0.1 eV means little. Searching 61 defects again, with three times the random moves, found a lower state at 7 of their 183 stable charges (4%).", "notes": ["In our tests on a few gas molecules, the frozen core of this PAW file for Si made Si 2p shifts about 10% larger than all-electron ΔSCF's in PySCF with bonds to F or Cl, and about 20% with bonds to O."], "lines": [{"line": "O 1s", "atom": "O1", "which": "the defect's own O", "neighbours_in_r²SCAN": "2 Si at 1.62 to 1.63 Å", "Bader_charge_in_r²SCAN_e": -1.62, "against": "the line of O_N(+1) in the same crystal", "shift_eV": {"r²SCAN": -3.89, "HSE06": -3.93, "PBEsol": -3.75}, "agreement_between_methods": "The three methods agree on the sign. They span 0.18 eV, or 5% of their mean size.", "parts_in_r²SCAN_eV": {"initial_state": -4.27, "screening": 0.38}, "alignment_and_images_included_in_r²SCAN_eV": -1.81, "reference_sites_in_r²SCAN": [{"neighbours": "3 Si at 1.80 Å", "Bader_charge_e": -1.69}]}, {"line": "Si 2p", "atom": "Si3", "which": "the Si whose bonds the defect changes most, or one of several such, which is on or near a site of its own, 1.6 Å from the nearest part of the defect", "neighbours_in_r²SCAN": "1 O at 1.63 Å and 3 N at 1.72 to 1.75 Å", "Bader_charge_in_r²SCAN_e": 3.12, "against": "the line of Si in the perfect crystal", "shift_eV": {"r²SCAN": -0.94, "HSE06": -0.96, "PBEsol": -0.95}, "agreement_between_methods": "The three methods agree on the sign. They span 0.02 eV, or 2% of their mean size.", "parts_in_r²SCAN_eV": {"initial_state": -1.07, "screening": 0.13}, "alignment_and_images_included_in_r²SCAN_eV": -1.35, "reference_sites_in_r²SCAN": [{"neighbours": "4 N at 1.73 to 1.74 Å", "Bader_charge_e": 3.08}]}, {"line": "N 1s", "atom": "N6", "which": "the N whose bonds the defect changes most, or one of several such, which is on or near a site of its own, 1.9 Å from the nearest part of the defect", "neighbours_in_r²SCAN": "2 Si at 1.61 to 1.62 Å", "Bader_charge_in_r²SCAN_e": -2.21, "against": "the line of N on the same kind of site in the perfect crystal", "shift_eV": {"r²SCAN": -4.13, "HSE06": -4.17, "PBEsol": -3.95}, "shift_from_the_mean_line_of_all_its_sites_eV": {"r²SCAN": -4.03, "HSE06": -4.07, "PBEsol": -3.86}, "agreement_between_methods": "The three methods agree on the sign. They span 0.22 eV, or 5% of their mean size.", "parts_in_r²SCAN_eV": {"initial_state": -3.98, "screening": -0.15}, "alignment_and_images_included_in_r²SCAN_eV": -1.35, "reference_sites_in_r²SCAN": [{"is_this_atom's": true, "share": 0.75, "neighbours": "3 Si at 1.73 to 1.74 Å", "Bader_charge_e": -2.31, "shift_from_the_mean_eV": 0.1}, {"share": 0.25, "neighbours": "3 Si at 1.73 Å", "Bader_charge_e": -2.31, "shift_from_the_mean_eV": -0.3}]}], "structure_in_r²SCAN": {"shape": "One O lies on a 3-fold site of N, with 2 Si at 1.62 to 1.63 Å. A 4-fold site of Si is empty, 1.96 Å from the O. The site of N that holds O is of kind 2 of 2, which has 3 Si at 1.73 Å in the perfect crystal.", "largest_force_eV_per_Å": 0.03, "triplet_above_the_closed_shell_at_this_structure_and_k_point_eV": 4.61, "nearest_and_most_shifted_atoms": {"columns": "atom, x, y and z (Å from the defect's middle), Bader charge (e), and initial-state shift (eV; N 1s, O 1s and Si 2p) from its own site in the perfect crystal, or for one of the defect's own atoms from its reference", "rows": ["O1 -0.902 -0.380 -0.001 -1.62 -4.27", "Si2 -2.068 0.747 -0.001 +3.12 -1.01", "Si3 -0.895 -2.005 0.001 +3.12 -1.07", "N4 0.652 2.162 0.002 -2.21 -3.78", "N5 1.738 -0.275 -1.600 -2.21 -3.98", "N6 1.739 -0.276 1.602 -2.21 -3.98", "N7 -3.530 -0.232 0.000 -2.32 -1.20", "N8 -1.707 -2.519 -1.456 -2.32 -1.13", "N9 -1.706 -2.518 1.457 -2.32 -1.13", "N10 -2.117 1.684 -1.457 -2.32 -1.17", "N11 -2.116 1.686 1.455 -2.32 -1.17", "N12 0.662 -2.732 0.004 -2.31 -1.36", "Si13 0.930 0.361 2.843 +3.08 -2.40", "Si14 0.928 0.359 -2.843 +3.08 -2.40", "N15 -0.703 -0.302 2.918 -2.31 -1.43", "N16 -0.704 -0.303 -2.922 -2.31 -1.42", "Si17 0.691 3.004 1.396 +3.07 -2.29", "Si18 3.271 -0.770 -1.453 +3.07 -2.35", "Si19 3.272 -0.772 1.458 +3.07 -2.35"]}, "references": {"O_N(+1)": "One O lies on a 3-fold site of N, with 3 Si at 1.80 Å. The site of N that holds O is of kind 2 of 2, which has 3 Si at 1.73 Å in the perfect crystal."}, "primitive_cell_Å": ["0.0000 0.0000 -2.9061", "3.8027 -6.5865 0.0000", "-7.6055 0.0000 0.0000"], "supercell_matrix": [[0, 2, 1], [0, 1, -1], [-4, -1, 0]], "nearest_image_Å": 13.2}, "run_times": ["r²SCAN relaxation in VASP, with core levels and a triplet's single point, 2 runs (167 to 168 atoms): 621 to 640 s each on 16 vCPUs (AMD EPYC).", "r²SCAN relaxation of the perfect cell in VASP, with core levels and Bader charges (168 atoms): 447 s on 16 vCPUs (AMD EPYC).", "r²SCAN single point in VASP, and its Bader charges in critic2, 3 runs (167 to 168 atoms): 249 to 279 s each on 16 vCPUs (AMD EPYC).", "r²SCAN single points without a core hole and with each, in VASP, from a semilocal warm-up, 4 runs (167 to 168 atoms): 317 to 910 s each on 16 vCPUs (AMD EPYC).", "HSE06 single point without a core hole, in VASP, from a semilocal warm-up, 3 runs (167 to 168 atoms): 684 to 862 s each on 16 vCPUs (AMD EPYC, Intel Xeon).", "HSE06 single point with a core hole, in VASP, from a semilocal warm-up, 7 runs (167 to 168 atoms): 758 to 1,046 s each on 16 vCPUs (AMD EPYC, Intel Xeon).", "PBEsol single points without a core hole and with each, in VASP, from a semilocal warm-up, 4 runs (167 to 168 atoms): 148 to 434 s each on 16 vCPUs (AMD EPYC, Intel Xeon).", "PBEsol single point without a core hole, in VASP, from a semilocal warm-up (168 atoms): 168 s on 16 vCPUs (AMD EPYC)."]}